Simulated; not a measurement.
{"formula": "FeOCl", "space_group": "Pmmn", "property": "how the gap and the moments change with volume and pressure", "method": {"name": "a calculation under pressure, starting from the crystal as relaxed in r²SCAN+rVV10", "program": "our DFT code", "run_in": "r²SCAN+rVV10", "as_run": ["Our DFT code calculated the response to pressure, in r²SCAN+rVV10."], "in_general": "The crystal is held at 2% less and more volume, or 1% if its gap is narrow, with its shape and atoms relaxed, in the ground state's own method and magnetic order. The gap is that method's own, and not a hybrid's. No slope counts where the two sides differ widely, as when another band edge or spin state takes over. Our DFT code or VASP gives each cell's forces, stress, moments and levels. Our DFT code relaxes the atoms, and our own scripts do so for VASP, whose stress they correct for its cutoff. They also choose the cells and take differences."}, "structure": {"origin_choice": 2, "cell": {"a": 3.316, "b": 3.722, "c": 7.849}, "sites": [["Fe", "2a", 0.25, 0.25, 0.1167], ["O", "2b", 0.25, 0.75, 0.0484], ["Cl", "2b", 0.25, 0.75, 0.6687]], "relaxed_in": "r²SCAN+rVV10", "starting_structure": "a measured one from the Crystallography Open Database"}, "values": {"gap's_slope_with_the_logarithm_of_the_volume_in_eV": 0.89, "gap's_slope_with_pressure_in_meV_per_GPa": -28.2, "least_direct_gap's_slope_with_the_logarithm_of_the_volume_in_eV": 0.83, "growth_of_the_moments_for_1%_more_volume_in_%": 0.07, "bulk_modulus_under_hydrostatic_pressure_in_GPa": 31}, "notes_on_the_results": {"notes": ["Our DFT code calculated the response to pressure, in r²SCAN+rVV10.", "Under pressure: with 2% less and more volume (steps of 0.02 in ln V), and the shape and atoms relaxed, in the same magnetic order, the pressure changes by +0.72 and −0.53 GPa, which is a bulk modulus of 31.4 GPa. Each 1% of volume changes a by 0.08%, b by 0.09% and c by 0.83%.", "The r²SCAN+rVV10 gap changes by −19 meV when squeezed and by +17 meV when stretched, so dE/d ln V is 0.89 eV and dE/dP is −28.2 meV per GPa.", "The least direct gap changes by −17 meV when squeezed and by +16 meV when stretched, so its dE/d ln V is 0.83 eV and its dE/dP is −26.5 meV per GPa.", "The integral of the spin density's size, which is 1.43 μB per atom, changes by −0.14% when squeezed and by +0.12% when stretched, so d ln m/d ln V is 0.07."]}, "run_times": {"this_calculation": ["Our DFT code, r²SCAN+rVV10 relaxation in a fixed cell, 7 runs (12 atoms, 224 k-points, spin-polarised): from 33 s (1 step) to 2.7 min (6 steps) on 16 vCPUs (AMD EPYC), summing to 11 min.", "Our DFT code, r²SCAN+rVV10 single point with band energies, 3 runs (12 atoms, 224 k-points, spin-polarised): from 17 s (bands at 60 k-points) to 37 s (bands at 63 k-points) on 16 vCPUs (AMD EPYC), summing to 91 s.", "Together these used 3.3 vCPU-hours."]}}